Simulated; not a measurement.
{"formula": "KTlSiSeS2", "space_group": "C2/m", "property": "band gap", "method": {"name": "HSE06, without phonons or spin–orbit coupling, but for the values that name the coupling", "program": "dft", "known_error": "In our tests on 150 semiconductors to which it gave 1 to 4 eV, HSE06 missed the measured gap by 0.3 eV on average, and was up to about 1 eV too narrow in ionic ones."}, "notes": ["HSE06's band edges were sought on its k-mesh, at points where the ground state's bands lie at or near their edges, and where its own levels pointed to a narrower gap. So a place that symmetry doesn't fix is usually taken from those bands, and is only rough.", "The change that spin–orbit coupling makes to the gap is from HSE06 made self-consistent with it.", "In our tests on 16 gaps under 4 eV, HSE06 with the coupling was 0.2 eV narrower than measured on average, and it can be 1 eV narrower in an ionic crystal.", "Coordinates of k are in the reciprocal axes of the conventional cell."], "values": {"band_gap_eV": 2.68, "gap_type": "indirect", "valence_top_at": "near k = (0.51, 0.47, −0.15)", "conduction_bottom_at": "zone-boundary point k = (0, 0, 0.5)", "least_direct_gap_eV": 2.99, "least_direct_gap_at": "zone-boundary point k = (0.5, 0.5, 0)", "band_gap_with_spin_orbit_eV": 2.61, "least_direct_gap_with_spin_orbit_eV": 2.81}, "structure": {"cell": {"a": 12.746, "b": 6.669, "c": 9.316, "beta": 123.71}, "sites": [["K", "4i", 0.2135, 0, 0.8329], ["Tl", "4i", 0.4012, 0, 0.6057], ["Si", "4i", 0.1119, 0, 0.177], ["Se", "4i", 0.1022, 0, 0.4087], ["S", "4g", 0, 0.2431, 0], ["S", "4i", 0.2931, 0, 0.2275]], "relaxed_in": "r²SCAN+rVV10", "starting_structure": "a calculated one from the Open Quantum Materials Database"}, "ground_state": {"method": "r²SCAN+rVV10", "program": "dft", "energy_above_hull_meV_per_atom": 9, "band_gap_eV": 2.27, "band_gap_with_spin_orbit_eV": 2.2, "magnetic_order": "none"}, "run_times": {"this_property": ["HSE06 single point with band energies, 2 runs (12 atoms): 21 s (16 k-points, bands at 4 k-points) and 22 s (36 k-points, bands at 5 k-points) on 16 vCPUs (Intel Xeon).", "HSE06+SOC single point with band energies (12 atoms, 16 k-points, bands at 4 k-points): 3.0 min on 16 vCPUs (Intel Xeon).", "Together these used 59 vCPU-minutes."]}}